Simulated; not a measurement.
{"formula": "Zr2VSe4", "space_group": "C2/m", "property": "magnetic moments under pressure", "method": {"name": "r²SCAN, from cells of slightly less and more volume with the shape and atoms relaxed, at 0 K", "program": "dft", "known_error": "In our tests of r²SCAN on three strongly magnetic metals, the net moment's fall with pressure was within 12% of the measured one in two of them, but three times too small in YFe₂, and in 29 crystals whose d ln m/d ln V was 1 or more, another meta-GGA found no magnetic order in half, and typically differed by a factor of two in the rest."}, "notes": ["The remaining notes are on the crystal's structure and ground state.", "Without a U, r²SCAN can turn an insulating sulfide or selenide with moments into a metal, as r²SCAN did GaV₄S₈ in our tests, though most such metals had no gap in HSE06 either.", "r²SCAN can give a metal moments that are too large, or that the real one lacks, and can choose the wrong order."], "caution": "The crystal's structure or ground state is in some doubt; see the notes after the results.", "values": {"log_moment_slope_with_log_volume": 1.03, "hydrostatic_bulk_modulus_GPa": 70.2}, "structure": {"cell": {"a": 14.197, "b": 3.689, "c": 6.52, "beta": 117.05}, "sites": [["Zr", "4i", 0.2541, 0, 0.2728], ["V", "2a", 0, 0, 0], ["Se", "4i", 0.1134, 0, 0.4432], ["Se", "4i", 0.3779, 0, 0.043]], "relaxed_in": "r²SCAN", "starting_structure": "a calculated one from the Alexandria database"}, "ground_state": {"method": "r²SCAN", "program": "dft", "energy_above_hull_meV_per_atom": 13, "magnetic_order": "antiferromagnetic"}, "notes_on_the_results": {"notes": ["With 2% less and more volume (steps of 0.02 in ln V), and the shape and atoms relaxed, in the same magnetic order, the pressure changes by +1.47 and −1.34 GPa, which is a bulk modulus of 70.2 GPa. Each 1% of volume changes a by 0.35%, b by 0.32% and c by 0.35%, and the angles too.", "The integral of the spin density's size, which is 0.44 μB per atom, changes by −2.03% when squeezed and by +2.09% when stretched, so d ln m/d ln V is 1.03.", "The remaining notes are on the crystal's structure and ground state.", "In its magnetic order, a distortion shifts atoms by up to 0.01 Å, which is averaged out in the structure that is given."]}, "run_times": {"this_property": ["r²SCAN relaxation in a fixed cell, 9 runs (28 atoms, 168 k-points, spin-polarised): from 2.6 min (2 steps) to 4.9 min (4 steps) on 16 vCPUs (AMD EPYC), summing to 34 min."]}}